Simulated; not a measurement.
{"material": "amorphous SiO₂/largely crystalline HfO₂ with an oxide layer of 75% Ga and 25% Mo", "family": "dipole layers between amorphous silica and largely crystalline hafnia", "design": {"dopant": "Mo", "codopant": "Ga", "share": 75}, "added_cations_1e14_per_cm2": {"Ga": 5.44, "Mo": 1.81}, "method": "Learned potentials made this structure. NEP89 quenched the two films, and PET-MAD relaxed them, and then, with every mass set to 25 u, melted the middle of the stack at 5000 K, held it at 3200 K for 4.5 ps, cooled it to 1400 K in 9 ps and then to 100 K, and relaxed it. r²SCAN at 500 eV (PAW, Γ point, dipole correction) then relaxed it for up to 12 steps, towards 0.12 eV/Å. Atoms tagged 0 stayed where the potentials put them, and those tagged 2 moved as one body. The undoped stacks' and crystalline oxides' values were calculated beforehand in the DFT code, with the same PAW files. A threshold shift is the vacuum step of a blank, which is the same stack with a layer of HfO₂, less this stack's.", "check_against_measurements": "This method missed its check: for six elements, differences between mean shifts were 0.32 V off, where 0.25 was allowed and predicting no change gives 0.44. That supports a large change's direction, and not its size. The other quantities are unchecked. No measured shift was compared for Ga. No measured shift was compared for Mo.", "limits": "There is no silicon channel, gate metal or fixed charge, and the layer was put at the interface by hand. The potentials have no explicit long-range electrostatics. PET-MAD's energies favour large dipoles more than r²SCAN's do, so it probably exaggerates differences between layers. The slab's free faces can set its gap. The melt's height is fixed by an assumed volume for each oxide, which the added thickness mostly repeats.", "note": "This is one small glass. Its step scatters from glass to glass by 0.6 to 1.2 V, depending on the layer, so only the mean of many is a prediction. A state's shares are as the DFT code divides it among the atoms, and another division would give other shares.", "zero_of_the_shifts": "The blank only adds HfO₂ to HfO₂, which should shift nothing, yet its vacuum step lies 0.26 ± 0.05 V from that of the stack with no layer, for an unknown cause. So the zero of these shifts is unsure by about that much, and those from the blank were mostly more negative than the measured ones.", "threshold_shift_of_all_cells_V": {"mean": 0.204, "standard_error": 0.068, "cells": 126, "mean_from_the_stack_with_no_layer": 0.467}, "r2SCAN": {"vacuum_step_hafnia_less_silica_eV": -2.144, "slab_gap_eV": 2.531, "highest_filled_state_shares": {"Si": 0.03, "O": 0.96, "Hf": 0.0, "Mo": 0.0, "Ga": 0.01}, "lowest_empty_state_shares": {"Si": 0.0, "O": 0.36, "Hf": 0.04, "Mo": 0.59, "Ga": 0.0}, "threshold_shift_V": 0.877, "largest_force_left_eV_per_angstrom": 0.1, "dopants": {"Ga": {"effective_coordination_number": 3.75, "oxygen_bond_angstrom": 1.855, "share_of_its_oxygens_on_Si": 0.47, "share_of_its_oxygens_on_Hf": 0.42}, "Mo": {"effective_coordination_number": 3.81, "oxygen_bond_angstrom": 1.789, "share_of_its_oxygens_on_Si": 0.0, "share_of_its_oxygens_on_Hf": 0.67}}, "Si_O_Si_bridges": 41, "oxygens_on_one_Si": 14, "O_O_bonds": 0}, "structure_from_the_learned_potentials": {"cell_angstrom": [10.5, 10.5, 29.0], "elements": "Si O Si O O O O O O Si O O Si O O O Si O O O Si O O O Si O O O O O Si O Si Si Si Si Si Si O O O O O Si Si O O O Si O O Si O Si Si O O Si O Si O O O O Si O O O O O Si O O O O Hf O O O O Hf O O Hf O Hf Hf O O O O O Hf O Hf O Hf O Hf Hf Hf O Hf O Hf O Hf O Hf O O Hf O O Hf O Hf O O O O O O Hf Hf Hf Hf O O O O Hf O O O O O O O O O Hf O O O O Mo Ga O O Ga Ga O Ga Ga O O O O O Ga O O O O O Mo", "tags": "11010110011110111000000011111010111100011100100100101001100110111001000112222112122212121111211211121212221122211211221112111221122222221111221211111111111111111111111", "positions_angstrom": [[6.989, 5.342, 15.859], [6.022, 3.998, 15.588], [9.562, 9.841, 6.5], [9.078, 8.906, 10.033], [8.583, 8.67, 5.892], [10.295, 2.628, 11.713], [3.061, 9.756, 12.816], [3.155, 3.699, 8.055], [9.185, 4.072, 5.795], [3.505, 6.662, 11.027], [2.814, 10.406, 10.205], [10.053, 7.046, 11.595], [8.024, 7.761, 9.574], [2.905, 9.26, 7.788], [3.436, 7.848, 9.938], [5.557, 3.269, 9.922], [2.518, 9.051, 9.373], [1.441, 1.63, 7.491], [7.373, 2.01, 5.974], [2.531, 6.176, 7.505], [7.741, 3.559, 6.426], [5.068, 5.57, 7.785], [2.299, 7.861, 5.564], [6.284, 1.317, 8.246], [3.773, 10.49, 11.529], [1.486, 2.644, 9.749], [0.192, 9.497, 12.15], [5.161, 4.058, 12.847], [8.036, 2.422, 12.98], [8.574, 0.166, 7.517], [8.294, 1.531, 14.29], [7.752, 3.458, 8.082], [5.792, 8.33, 11.699], [6.828, 2.602, 9.178], [5.139, 4.615, 14.314], [8.695, 2.986, 11.62], [7.122, 0.737, 6.99], [2.515, 6.272, 5.887], [0.587, 4.054, 7.51], [5.101, 9.65, 11.104], [6.262, 8.779, 13.177], [3.59, 5.377, 9.987], [2.121, 0.061, 5.586], [1.067, 1.28, 5.922], [9.569, 5.699, 10.819], [4.037, 5.784, 5.41], [10.129, 0.573, 5.587], [1.041, 8.524, 9.777], [3.575, 5.255, 8.339], [0.416, 9.106, 7.012], [6.723, 6.205, 17.214], [7.108, 8.424, 6.591], [3.982, 3.201, 17.537], [5.492, 5.781, 6.224], [1.964, 9.177, 6.462], [6.915, 7.758, 10.726], [4.825, 7.025, 11.907], [1.657, 3.068, 8.227], [7.347, 8.009, 8.15], [1.028, 3.442, 11.044], [0.439, 4.87, 10.519], [6.373, 9.893, 6.431], [2.407, 3.621, 11.935], [4.139, 1.484, 11.895], [10.389, 8.517, 10.922], [0.985, 2.749, 5.213], [1.237, 5.369, 5.339], [7.947, 2.305, 10.354], [6.233, 7.219, 5.958], [6.572, 4.59, 5.898], [0.334, 4.105, 5.91], [8.763, 6.296, 9.534], [7.744, 8.008, 15.484], [2.353, 8.182, 21.967], [0.59, 3.249, 23.782], [4.102, 7.069, 22.254], [5.848, 5.662, 21.768], [0.426, 9.622, 19.496], [4.304, 1.672, 20.095], [7.606, 0.442, 23.719], [5.932, 0.063, 19.708], [4.098, 3.253, 23.78], [0.597, 0.44, 23.725], [4.096, 1.818, 22.255], [0.248, 8.571, 15.465], [0.602, 7.066, 22.26], [5.703, 6.002, 19.38], [7.594, 3.252, 23.778], [3.598, 1.908, 15.323], [7.686, 9.528, 19.295], [0.58, 1.628, 20.172], [6.954, 1.136, 15.13], [9.344, 4.402, 23.355], [9.319, 1.66, 18.221], [0.573, 2.831, 18.457], [2.34, 0.406, 21.77], [9.281, 0.282, 19.697], [9.736, 4.415, 18.067], [7.485, 8.232, 17.618], [2.344, 4.401, 23.355], [2.095, 0.084, 19.687], [5.846, 2.933, 21.96], [10.287, 4.251, 15.691], [4.095, 5.693, 23.721], [0.592, 1.815, 22.253], [4.108, 8.501, 23.782], [9.447, 5.898, 19.39], [4.067, 6.985, 20.219], [5.847, 4.403, 23.349], [7.602, 8.502, 23.78], [5.853, 8.185, 21.959], [4.016, 8.41, 17.661], [0.598, 6.718, 20.118], [9.345, 5.662, 21.774], [2.436, 5.994, 19.535], [2.019, 1.306, 18.112], [9.355, 9.654, 23.351], [9.356, 8.183, 21.967], [8.457, 10.02, 16.905], [0.625, 4.526, 13.988], [5.764, 7.985, 18.757], [0.607, 8.498, 23.787], [3.902, 7.557, 15.679], [7.692, 1.363, 16.942], [5.779, 8.114, 14.912], [7.597, 1.818, 22.249], [5.855, 9.651, 23.35], [6.423, 4.034, 18.776], [3.939, 9.779, 19.255], [5.85, 0.409, 21.768], [7.593, 5.694, 23.727], [7.602, 7.069, 22.254], [4.099, 0.442, 23.724], [2.343, 2.93, 21.97], [9.351, 0.408, 21.764], [2.338, 5.657, 21.772], [3.931, 6.07, 17.869], [3.048, 10.061, 16.599], [1.631, 4.25, 19.246], [4.196, 4.455, 19.9], [0.596, 5.69, 23.732], [2.354, 9.651, 23.356], [7.518, 1.367, 20.244], [9.344, 2.936, 21.962], [6.053, 6.06, 14.574], [9.091, 0.151, 14.024], [2.337, 1.135, 16.106], [3.051, 5.967, 16.208], [1.242, 0.592, 14.759], [8.601, 4.625, 11.584], [4.487, 3.144, 11.398], [2.178, 4.974, 13.219], [6.025, 1.339, 18.117], [9.098, 9.293, 15.218], [0.565, 7.56, 16.948], [9.006, 2.448, 15.511], [8.518, 5.173, 15.516], [1.197, 5.831, 16.359], [5.75, 9.145, 16.635], [7.626, 6.551, 19.956], [1.367, 9.905, 13.393], [1.082, 2.823, 16.463], [2.06, 7.736, 18.067], [3.539, 4.935, 14.678], [9.429, 7.318, 17.916], [2.387, 6.424, 12.162], [4.892, 3.075, 18.943]]}, "structure_after_r2SCAN": {"cell_angstrom": [10.5, 10.5, 29.0], "elements": "Si O Si O O O O O O Si O O Si O O O Si O O O Si O O O Si O O O O O Si O Si Si Si Si Si Si O O O O O Si Si O O O Si O O Si O Si Si O O Si O Si O O O O Si O O O O O Si O O O O Hf O O O O Hf O O Hf O Hf Hf O O O O O Hf O Hf O Hf O Hf Hf Hf O Hf O Hf O Hf O Hf O O Hf O O Hf O Hf O O O O O O Hf Hf Hf Hf O O O O Hf O O O O O O O O O Hf O O O O Mo Ga O O Ga Ga O Ga Ga O O O O O Ga O O O O O Mo", "tags": "11010110011110111000000011111010111100011100100100101001100110111001000112222112122212121111211211121212221122211211221112111221122222221111221211111111111111111111111", "positions_angstrom": [[7.062, 5.484, 15.639], [6.105, 4.131, 15.428], [9.562, 9.841, 6.5], [9.096, 8.963, 10.06], [8.583, 8.67, 5.892], [10.289, 2.696, 11.674], [3.143, 9.695, 12.812], [3.155, 3.699, 8.055], [9.185, 4.072, 5.795], [3.566, 6.712, 10.986], [2.785, 10.408, 10.218], [10.083, 7.062, 11.567], [8.108, 7.789, 9.526], [2.905, 9.26, 7.788], [3.474, 7.875, 9.887], [5.56, 3.272, 9.89], [2.518, 9.063, 9.363], [1.441, 1.63, 7.491], [7.373, 2.01, 5.974], [2.531, 6.176, 7.505], [7.741, 3.559, 6.426], [5.068, 5.57, 7.785], [2.299, 7.861, 5.564], [6.284, 1.317, 8.246], [3.787, 10.475, 11.509], [1.491, 2.627, 9.744], [0.293, 9.472, 12.164], [5.183, 4.135, 12.709], [7.978, 2.658, 12.875], [8.574, 0.166, 7.517], [8.321, 1.715, 14.111], [7.752, 3.458, 8.082], [5.866, 8.384, 11.549], [6.826, 2.598, 9.155], [5.196, 4.713, 14.16], [8.704, 3.073, 11.497], [7.122, 0.737, 6.99], [2.515, 6.272, 5.887], [0.587, 4.054, 7.51], [5.116, 9.677, 10.975], [6.435, 8.92, 12.966], [3.627, 5.4, 9.984], [2.121, 0.061, 5.586], [1.067, 1.28, 5.922], [9.666, 5.751, 10.708], [4.037, 5.784, 5.41], [10.129, 0.573, 5.587], [1.049, 8.513, 9.75], [3.575, 5.255, 8.339], [0.416, 9.106, 7.012], [6.811, 6.392, 16.969], [7.108, 8.424, 6.591], [4.019, 3.321, 17.304], [5.492, 5.781, 6.224], [1.964, 9.177, 6.462], [6.97, 7.682, 10.648], [4.879, 7.113, 11.875], [1.657, 3.068, 8.227], [7.347, 8.009, 8.15], [1.056, 3.462, 11.021], [0.538, 4.908, 10.472], [6.373, 9.893, 6.431], [2.452, 3.626, 11.892], [4.162, 1.47, 11.879], [10.424, 8.546, 10.92], [0.985, 2.749, 5.213], [1.237, 5.369, 5.339], [7.964, 2.284, 10.301], [6.233, 7.219, 5.958], [6.572, 4.59, 5.898], [0.334, 4.105, 5.91], [8.941, 6.384, 9.398], [7.878, 8.148, 15.218], [2.474, 8.344, 21.695], [0.712, 3.41, 23.51], [4.223, 7.23, 21.982], [5.969, 5.824, 21.496], [0.521, 9.774, 19.247], [4.415, 1.842, 19.839], [7.728, 0.604, 23.447], [6.036, 0.22, 19.447], [4.219, 3.414, 23.509], [0.718, 0.602, 23.453], [4.217, 1.979, 21.984], [0.413, 8.778, 15.066], [0.723, 7.227, 21.989], [5.816, 6.176, 19.082], [7.715, 3.413, 23.506], [3.699, 2.187, 14.972], [7.801, 9.729, 18.995], [0.706, 1.785, 19.91], [7.008, 1.292, 14.97], [9.466, 4.563, 23.084], [9.448, 1.833, 17.972], [0.707, 2.981, 18.189], [2.462, 0.567, 21.499], [9.4, 0.456, 19.435], [9.857, 4.585, 17.797], [7.61, 8.402, 17.345], [2.465, 4.562, 23.084], [2.191, 0.23, 19.418], [5.967, 3.095, 21.689], [10.339, 4.399, 15.484], [4.216, 5.854, 23.45], [0.713, 1.977, 21.982], [4.23, 8.662, 23.51], [9.582, 6.09, 19.084], [4.184, 7.144, 19.954], [5.968, 4.564, 23.078], [7.723, 8.663, 23.508], [5.974, 8.347, 21.687], [4.148, 8.64, 17.384], [0.724, 6.896, 19.839], [9.466, 5.823, 21.503], [2.557, 6.154, 19.273], [2.086, 1.419, 17.835], [9.476, 9.815, 23.08], [9.477, 8.345, 21.695], [8.62, 10.165, 16.624], [0.64, 4.662, 13.783], [5.88, 8.174, 18.507], [0.728, 8.66, 23.516], [3.993, 7.741, 15.43], [7.796, 1.505, 16.745], [5.882, 8.244, 14.656], [7.719, 1.979, 21.978], [5.976, 9.812, 23.079], [6.509, 4.213, 18.462], [4.047, 9.957, 19.001], [5.971, 0.57, 21.496], [7.714, 5.856, 23.456], [7.723, 7.23, 21.983], [4.22, 0.604, 23.452], [2.464, 3.091, 21.698], [9.472, 0.57, 21.492], [2.46, 5.819, 21.5], [4.027, 6.245, 17.622], [3.312, 10.33, 16.32], [1.741, 4.418, 18.991], [4.304, 4.611, 19.646], [0.717, 5.852, 23.461], [2.475, 9.813, 23.084], [7.635, 1.54, 19.974], [9.466, 3.097, 21.69], [6.117, 6.172, 14.368], [9.129, 0.365, 13.772], [2.506, 1.365, 15.823], [3.138, 6.171, 15.98], [1.391, 0.744, 14.571], [8.624, 4.697, 11.378], [4.483, 3.125, 11.344], [2.249, 5.03, 13.105], [6.106, 1.5, 17.882], [9.169, 9.468, 14.898], [0.7, 7.774, 16.631], [9.069, 2.605, 15.335], [8.586, 5.328, 15.288], [1.283, 6.045, 16.094], [5.901, 9.294, 16.369], [7.76, 6.719, 19.652], [1.448, 9.713, 13.494], [1.221, 3.02, 16.214], [2.178, 7.993, 17.749], [3.612, 5.059, 14.54], [9.576, 7.501, 17.593], [2.443, 6.513, 12.118], [4.987, 3.241, 18.68]]}, "run_times": ["melt and quench of 2 cells with the learned potential PET-MAD, 64 runs (167 atoms): 2,276 to 6,122 s each on 4 vCPUs (AMD EPYC, Intel Xeon).", "r²SCAN relaxation, 128 runs (167 atoms): 87 to 890 s each on 16 vCPUs (AMD EPYC, Intel Xeon).", "HSE06 single point, 4 runs (167 atoms): 673 to 1,024 s each on 16 vCPUs (AMD EPYC, Intel Xeon)."]}